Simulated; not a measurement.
{"formula": "Rb2Ni3Se4", "space_group": "Fddd", "property": "refractive index and optical absorption", "method": {"name": "r²SCAN by independent particles, moved to HSE06's gap, without excitons, local fields, phonons or spin–orbit coupling", "program": "dft"}, "notes": ["The onsets share the error of HSE06's gap. In our tests on eight compounds of Cr, Fe, Co or Ni without moments, HSE06's gap was always wider than the measured one, by 0.5 to 2.3 eV, about as much as it lay above plain r²SCAN's.", "Coordinates of k are in the reciprocal axes of the conventional cell."], "caution": "Some of these results are doubtful; see the notes after them.", "values": {"refractive_index_at_long_wavelengths": 2.52, "electronic_permittivity": 6.36, "refractive_index_at_589_nm": 2.93, "birefringence_at_long_wavelengths": 0.131, "birefringence_at_589_nm": 0.005, "abbe_number": null, "onset_of_direct_absorption_at_1_per_μm_eV": 2.27, "onset_above_band_gap_eV": 0.46, "onset_of_direct_absorption_at_10_per_μm_eV": 2.59, "direct_absorption_at_589_nm_per_μm": 0.081, "efficiency_of_an_ideal_solar_cell_0.5_μm_thick_by_direct_absorption_percent": 14.2}, "structure": {"origin_choice": 2, "cell": {"a": 6.056, "b": 10.578, "c": 28.05}, "sites": [["Rb", "16g", 0.125, 0.125, 0.5478], ["Ni", "8a", 0.125, 0.125, 0.125], ["Ni", "16g", 0.125, 0.125, 0.3746], ["Se", "32h", 0.1224, 0.2913, 0.0706]], "relaxed_in": "r²SCAN", "starting_structure": "a calculated one from the Materials Project"}, "ground_state": {"method": "r²SCAN", "program": "dft", "energy_above_hull_meV_per_atom": 0, "magnetic_order": "none"}, "notes_on_the_results": {"notes": ["The shift to HSE06's gap, of 1.20 eV, is probably set by d or f levels. It would then be false for the other transitions, and this spectrum far from the real one.", "Every transition is moved up by 1.20 eV, which makes the least direct gap 2.08 eV, as in HSE06. The band gap in HSE06 is 1.81 eV, and without phonons nothing is absorbed between the two.", "The transition across r²SCAN's least direct gap, at a point near k = (0.27, 0.78, 0), is forbidden or nearly so: its Kane energy 2|p|²/m is under 0.01 eV. The first transition at that point whose mean Kane energy is 1 eV or more lies 1.44 eV higher.", "Some polarisation reaches 1 per μm at 2.18 eV, and at 2.73 eV all of them do, a spread of 0.55 eV. By axis, it is first reached at 2.51 eV along a, 2.70 eV along b and 2.18 eV along c.", "Up to 9 eV, the mean ε₂, smoothed, has 6 peaks, of which the lowest in energy and the most prominent are 9.1 at 3.1 eV, 9.6 at 3.5 eV, 7.2 at 5.3 eV and 6.1 at 6.2 eV.", "Light of 589 nm lies above the direct gap, so the index there is the real part of a complex one, which we haven't tested and which can change fast with the wavelength. The mean index rises by 0.5304 from 656 to 486 nm, for an Abbe number of 3.7, which doesn't count, since the crystal absorbs at or near those wavelengths.", "Sunlight (AM1.5G) offers 19.3 mA/cm² above the band gap of 1.81 eV, of which a film 500 nm thick on a mirror, with no reflection at its front, absorbs 10.3 by direct transitions. With only the radiative loss of a perfect absorber with that gap, a film's efficiency would be 14.2%. That is as uncertain as the absorption near the edge.", "The shift exceeds the gap that it corrects, so the strength of the absorption near the edge is uncertain.", "The remaining notes are on the crystal's structure and ground state.", "At its size, the gap in r²SCAN is typically 20 to 40% too narrow, by our tests, and can be under half the real one."], "on_the_method": {"known_error": "In our test on pyrite, in which so large a shift was set by d levels, this method put the edge of absorption over 1 eV too high."}}, "run_times": {"this_property": ["HSE06 single point with band energies (18 atoms, 50 k-points, bands at 8 k-points): 63 s on 32 vCPUs (AMD EPYC).", "r²SCAN single point with independent-particle optics, 2 runs (18 atoms, 80 k-points): 58 s (1 k-point for the optics, 57 empty bands) and 33 min (112 empty bands) on 4 vCPUs (AMD EPYC).", "Together these used 2.8 vCPU-hours."]}}